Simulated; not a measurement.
{"material": "Ga0.75Sc0.25N with Lu on 2.08% of the cation sites, stress-free", "series": ["Wurtzites with 1 Lu on cation sites, in a cell of 48 formula units, stress-free: the host changes", "Ga0.75Sc0.25N with 1 X on cation sites, in a cell of 48 formula units, stress-free: the element X changes", "Ga0.75Sc0.25N with n Lu on cation sites, in a cell of 48 formula units, stress-free: the number n changes"], "method": "Plane-wave PAW DFT in our DFT code, with static nuclei, in a neutral periodic cell of 48 formula units, Ga35Sc12LuN48. Structures were searched with the learned potential PET-MAD, which also proposed the steps, and relaxed on r²SCAN+rVV10's forces at the k-point (¼, ¼, ¼). Values in r²SCAN, PBEsol and LDA are each relaxed again in that functional, on its own lattice, and HSE06's are single points on the r²SCAN+rVV10 structures. Energies, gaps and charges are taken on four k-points that include Γ, after a search for lower electronic states, which also tries spin in the main method, and in the others if the gap is narrow. A gap is between the last filled and the first empty level there, a defect's included. The smooth cutoff is centred at 570 eV, or 510 eV in HSE06. The cell's size and c/a are free, and it keeps its hexagonal or cubic shape. The cations are in one fixed quasi-random arrangement. Coordinations are Hoppe's effective ones, with their weighted bond lengths. The layered structure is the wurtzite's own cell, relaxed with each column's mean buckling held at zero, so it needn't be a minimum. Rock salt and zinc blende have a quasi-random arrangement of their own. Two cells' levels are lined up by the mean electrostatic potential at their N atoms. There is no vibrational, surface or interface energy.", "known_errors": ["The checks against measurements give mean differences, for r²SCAN+rVV10 unless another method is named. Our marks were set beforehand. A value's is in brackets, and changes between compositions or stresses have to be within 50% of their size, with 80% going the right way.", "The lattice constant a, against AlScN and GaScN films: 0.8% off on 13 values (mark 1%); the changes are 31% off; 9 of 9 go the right way. This met our marks.", "The ratio c/a, against AlScN, AlBN, GaScN and ZnMgO films: 0.9% off on 20 values (mark 1.5%); the changes are 33% off; 12 of 12 go the right way. This met our marks.", "The HSE06 gap, against AlScN, AlBN, AlYN and ZnMgO films: 12% off on 13 values (mark 10%); the changes are 39% off; 7 of 8 go the right way. This missed our marks.", "The dopant's share past which rock salt is lower than wurtzite, against where it first appears in films: 33% off on 4 values (mark 25%). This missed our marks. It's 49% against 35 to 40% in AlScN, 37% against 58% in ZnMgO, and 19% against 30% in AlCrN.", "Other dopants weren't checked, nor the effects of vacancies or strain.", "VASP's r²SCAN+rVV10 differs by 1% on 7 energies (of 339 meV per formula unit on average).", "In undoped crystals, on 33 energies (of 350 meV per formula unit on average), the differences from the RPA are 3% for r²SCAN+rVV10, 5% for r²SCAN, 9% for PBEsol, 6% for LDA and 4% for HSE06.", "A doped cell's stress-free phases are searched twice, the second time harder. So a lower form may remain.", "Another quasi-random arrangement of the dopants changed 36 energies between phases by 5% on average, and 27 meV per formula unit at most."], "energy_over_the_wurtzite_phase_meV_per_formula_unit": {"layered hexagonal (held flat)": {"r²SCAN+rVV10": 256.1, "r²SCAN": 266.9, "PBEsol": 236.2, "LDA": 239.3, "HSE06": 264.6, "methods_agree_on_the_sign": "yes"}, "rock salt": {"r²SCAN+rVV10": 450.8, "r²SCAN": 507.1, "PBEsol": 425.6, "LDA": 421.7, "HSE06": 515.4, "methods_agree_on_the_sign": "yes"}, "zinc blende": {"r²SCAN+rVV10": 57.3, "r²SCAN": 56.8, "PBEsol": 51.7, "LDA": 52.3, "HSE06": 62.0, "methods_agree_on_the_sign": "yes"}}, "lowest_of_these": {"r²SCAN+rVV10": "wurtzite", "r²SCAN": "wurtzite", "PBEsol": "wurtzite", "LDA": "wurtzite", "HSE06": "wurtzite"}, "changes": {"from": "GaN with Sc on 25% of the cation sites, stress-free", "the layered hexagonal (held flat) phase's energy over the wurtzite phase's, in meV per formula unit": {"r²SCAN+rVV10": -12.1, "r²SCAN": -11.9, "PBEsol": -12.1, "LDA": -12.8, "HSE06": -11.5, "methods_agree_on_the_sign": "yes"}, "the rock salt phase's energy over the wurtzite phase's, in meV per formula unit": {"r²SCAN+rVV10": -21.6, "r²SCAN": -21.7, "PBEsol": -21.2, "LDA": -21.9, "HSE06": -21.4, "methods_agree_on_the_sign": "yes"}, "the zinc blende phase's energy over the wurtzite phase's, in meV per formula unit": {"r²SCAN+rVV10": 5.4, "r²SCAN": 5.2, "PBEsol": 4.9, "LDA": 5.2, "HSE06": 5.4, "methods_agree_on_the_sign": "yes"}, "the wurtzite phase's gap, in eV": {"r²SCAN+rVV10": -0.01, "r²SCAN": -0.01, "PBEsol": 0.0, "LDA": -0.01, "HSE06": -0.02, "methods_agree_on_the_sign": "too close to tell"}, "the wurtzite phase's last filled and first empty levels, in eV": {"HSE06": [-0.03, -0.05]}}, "phases": {"wurtzite": {"search": "PET-MAD relaxed 51 starts, of which 51 kept this phase, and r²SCAN+rVV10 refined 2.", "r²SCAN+rVV10": {"a_A": 3.277, "c_A": 5.2, "c_over_a": 1.586, "mean_u": 0.3841, "least_and_most_buckling_of_a_column_A": [0.47, 0.66], "volume_per_cation_site_A3": 24.18, "by_element": {"Ga": {"coordination": 4.0, "bond_A": 1.957, "bader_charge_e": 1.65}, "Sc": {"coordination": 4.0, "bond_A": 2.076, "bader_charge_e": 1.89}, "Lu": {"coordination": 4.0, "bond_A": 2.144, "bader_charge_e": 1.93}, "N": {"coordination": 3.9, "bond_A": 1.983, "bader_charge_e": -1.71}}}, "r²SCAN": {"a_A": 3.284, "c_A": 5.214}, "PBEsol": {"a_A": 3.279, "c_A": 5.204}, "LDA": {"a_A": 3.249, "c_A": 5.155}, "gap_eV": {"r²SCAN+rVV10": 2.82, "r²SCAN": 2.82, "PBEsol": 2.38, "LDA": 2.58, "HSE06": 3.64}}, "layered hexagonal (held flat)": {"r²SCAN+rVV10": {"a_A": 3.427, "c_A": 4.57, "c_over_a": 1.333, "mean_u": 0.5, "least_and_most_buckling_of_a_column_A": [0.0, 0.0], "volume_per_cation_site_A3": 23.25, "by_element": {"Ga": {"coordination": 3.9, "bond_A": 1.989, "bader_charge_e": 1.68}, "Sc": {"coordination": 4.6, "bond_A": 2.12, "bader_charge_e": 1.9}, "Lu": {"coordination": 4.7, "bond_A": 2.18, "bader_charge_e": 1.94}, "N": {"coordination": 4.1, "bond_A": 2.022, "bader_charge_e": -1.74}}}, "r²SCAN": {"a_A": 3.43, "c_A": 4.597}, "PBEsol": {"a_A": 3.43, "c_A": 4.568}, "LDA": {"a_A": 3.401, "c_A": 4.521}, "gap_eV": {"r²SCAN+rVV10": 1.96, "r²SCAN": 1.95, "PBEsol": 1.52, "LDA": 1.74, "HSE06": 2.73}, "last_filled_and_first_empty_levels'_shifts_from_the_wurtzite_phase_eV": {"HSE06": [0.83, -0.08]}}, "rock salt": {"search": "PET-MAD relaxed 51 starts, of which 51 kept this phase, and r²SCAN+rVV10 refined 2.", "r²SCAN+rVV10": {"a_A": 4.303, "volume_per_cation_site_A3": 19.91, "by_element": {"Ga": {"coordination": 5.9, "bond_A": 2.128, "bader_charge_e": 1.71}, "Sc": {"coordination": 5.9, "bond_A": 2.194, "bader_charge_e": 1.92}, "Lu": {"coordination": 6.0, "bond_A": 2.234, "bader_charge_e": 1.97}, "N": {"coordination": 5.9, "bond_A": 2.145, "bader_charge_e": -1.77}}}, "r²SCAN": {"a_A": 4.312}, "PBEsol": {"a_A": 4.305}, "LDA": {"a_A": 4.266}, "gap_eV": {"r²SCAN+rVV10": 1.89, "r²SCAN": 1.86, "PBEsol": 1.35, "LDA": 1.42, "HSE06": 2.63}, "last_filled_and_first_empty_levels'_shifts_from_the_wurtzite_phase_eV": {"HSE06": [0.6, -0.4]}}, "zinc blende": {"search": "PET-MAD relaxed 51 starts, of which 51 kept this phase, and r²SCAN+rVV10 refined 2.", "r²SCAN+rVV10": {"a_A": 4.596, "volume_per_cation_site_A3": 24.27, "by_element": {"Ga": {"coordination": 4.0, "bond_A": 1.96, "bader_charge_e": 1.63}, "Sc": {"coordination": 4.0, "bond_A": 2.069, "bader_charge_e": 1.88}, "Lu": {"coordination": 4.0, "bond_A": 2.138, "bader_charge_e": 1.91}, "N": {"coordination": 3.9, "bond_A": 1.985, "bader_charge_e": -1.7}}}, "r²SCAN": {"a_A": 4.606}, "PBEsol": {"a_A": 4.598}, "LDA": {"a_A": 4.556}, "gap_eV": {"r²SCAN+rVV10": 2.76, "r²SCAN": 2.76, "PBEsol": 2.31, "LDA": 2.52, "HSE06": 3.58}, "last_filled_and_first_empty_levels'_shifts_from_the_wurtzite_phase_eV": {"HSE06": [-0.14, -0.2]}}}, "r²SCAN+rVV10_structure_of_the_wurtzite_phase": {"cell_A": [[9.832, 0.0, 0.0], [0.0, 11.353, 0.0], [0.0, 0.0, 10.399]], "fractional_positions": {"Ga": "0.9988 0.0040 0.0004; 0.1637 0.2503 0.0012; 0.9995 0.1637 0.2510; 0.1633 0.4082 0.2489; 0.9948 0.0008 0.5013; 0.1565 0.2521 0.5016; 0.9956 0.1686 0.7516; 0.1616 0.4152 0.7525; 0.9988 0.4939 0.9969; 0.1611 0.9210 0.2540; 0.9958 0.4971 0.5077; 0.1595 0.7524 0.5107; 0.9925 0.6642 0.7514; 0.1610 0.9218 0.7484; 0.3324 0.1727 0.2599; 0.5023 0.4122 0.2549; 0.5076 0.2495 0.5015; 0.3332 0.4971 0.0051; 0.5016 0.7486 0.9964; 0.5057 0.9208 0.2546; 0.5089 0.7511 0.5038; 0.5030 0.9147 0.7473; 0.8349 0.2478 0.0001; 0.6671 0.1632 0.2560; 0.6724 0.9985 0.5037; 0.8340 0.2492 0.5035; 0.6736 0.1648 0.7488; 0.8355 0.4158 0.7530; 0.6663 0.5018 0.9985; 0.8337 0.7509 0.9976; 0.8330 0.9226 0.2526; 0.6751 0.5014 0.5042; 0.8335 0.7509 0.5060; 0.6744 0.6699 0.7526; 0.8387 0.9168 0.7496", "Sc": "0.1624 0.7527 0.9845; 0.3308 0.0012 0.0077; 0.5024 0.2537 0.0013; 0.3331 0.9964 0.4845; 0.3293 0.1645 0.7396; 0.5047 0.4182 0.7430; 0.3347 0.6731 0.2457; 0.3287 0.4965 0.4882; 0.3352 0.6664 0.7418; 0.6719 0.9959 0.9951; 0.8318 0.4085 0.2468; 0.6645 0.6709 0.2453", "Lu": "0.0015 0.6682 0.2493", "N": "0.9993 0.0020 0.1900; 0.1654 0.2447 0.1912; 0.9967 0.1645 0.4397; 0.1499 0.4117 0.4361; 0.9978 0.0050 0.6889; 0.1518 0.2544 0.6883; 0.9989 0.1689 0.9405; 0.1671 0.4154 0.9417; 0.0063 0.4888 0.1822; 0.1719 0.7656 0.1821; 0.9986 0.6638 0.4578; 0.1502 0.9116 0.4413; 0.9988 0.4992 0.6961; 0.1540 0.7550 0.7018; 0.9877 0.6570 0.9410; 0.1586 0.9281 0.9347; 0.3333 0.0049 0.2161; 0.5012 0.2470 0.2032; 0.3312 0.1801 0.4503; 0.5143 0.4141 0.4454; 0.3332 0.9876 0.6863; 0.5114 0.2433 0.6894; 0.3270 0.1718 0.9402; 0.5000 0.4260 0.9420; 0.3323 0.4895 0.1993; 0.4997 0.7641 0.1834; 0.3323 0.6788 0.4520; 0.5158 0.9120 0.4414; 0.3227 0.4927 0.6855; 0.5145 0.7520 0.6902; 0.3401 0.6600 0.9454; 0.4973 0.9096 0.9345; 0.6668 0.0027 0.1961; 0.8324 0.2355 0.1878; 0.6704 0.1638 0.4446; 0.8343 0.4145 0.4477; 0.6712 0.9989 0.6937; 0.8339 0.2511 0.6913; 0.6752 0.1688 0.9353; 0.8311 0.4135 0.9431; 0.6584 0.4963 0.1859; 0.8291 0.7646 0.1836; 0.6712 0.6654 0.4460; 0.8341 0.9155 0.4420; 0.6809 0.5076 0.6919; 0.8350 0.7533 0.6933; 0.6690 0.6677 0.9426; 0.8466 0.9118 0.9357"}}, "run_times": ["one phase's search with PET-MAD, and its r²SCAN+rVV10 relaxations in our DFT code, 6 runs (96 atoms): 145 to 395 s each on 8 vCPUs (AMD EPYC, Intel Xeon).", "one route's r²SCAN+rVV10 relaxations and elastic bands in our DFT code, with starts and steps from PET-MAD (96 atoms): 2,515 s on 8 vCPUs (Intel Xeon).", "r²SCAN+rVV10 single points in our DFT code, with a search for lower electronic states and Bader charges (96 atoms): 824 s on 8 vCPUs (AMD EPYC).", "the phases, bands and saddle relaxed again in r²SCAN, in our DFT code, with steps from PET-MAD (96 atoms): 742 s on 8 vCPUs (Intel Xeon).", "r²SCAN single points in our DFT code, with a search for lower electronic states (96 atoms): 440 s on 8 vCPUs (AMD EPYC).", "the phases, bands and saddle relaxed again in PBEsol, in our DFT code, with steps from PET-MAD (96 atoms): 639 s on 8 vCPUs (Intel Xeon).", "PBEsol single points in our DFT code, with a search for lower electronic states (96 atoms): 100 s on 8 vCPUs (AMD EPYC).", "the phases, bands and saddle relaxed again in LDA, in our DFT code, with steps from PET-MAD (96 atoms): 426 s on 8 vCPUs (Intel Xeon).", "LDA single points in our DFT code, with a search for lower electronic states (96 atoms): 152 s on 8 vCPUs (Intel Xeon).", "HSE06 single points in our DFT code, with a search for lower electronic states (96 atoms): 2,381 s on 16 vCPUs (Intel Xeon)."]}